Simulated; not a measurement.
{"material": "a (100) superlattice of rutile TiO₂ and SnO₂, with 1 and 3 planes of cations in turn, stress-free", "wanted": "its permittivity, soft modes and gap, as a capacitor's dielectric", "series": ["a (hkl) superlattice of rutile TiO₂ and SnO₂, with 1 and 3 planes of cations in turn, stress-free: the layers' plane changes", "a (100) superlattice of rutile TiO₂ and SnO₂, stress-free: the number of planes of each changes", "a (100) superlattice of rutile TiO₂ and another oxide, with 1 and 3 planes of cations in turn, stress-free: that oxide changes"], "method": "Plane-wave PAW DFT in VASP 6.6.1 (a patched build, r10), at 0 K and without spin, in a neutral periodic cell, Ti₂Sn₆O₁₆. It has a cutoff of 600 eV, mostly the GW potentials, a correction for Pulay stress, and 12 k-points, moved a quarter of a step off Γ. The learned potential PET-MAD searched for distortions from 34 shaken starts, and PBEsol relaxed its lowest 2 minima and went on from the lowest. Each functional relaxed the atoms and the lattice itself, and went on downhill wherever a vibration at Γ was unstable, alone or with a strain, whose stiffness was taken from the learned potential. So only distortions with this cell's period were tried. Force constants are by central differences: along all 69 directions in PBEsol, and along the soft and polar ones (12 in r²SCAN+rVV10 and 11 in the LDA) in the others, with PBEsol's between the rest. Optical permittivities and Born charges are by perturbation theory, which VASP doesn't have for meta-GGAs. So each permittivity that is labelled r²SCAN+rVV10 has that functional's structure and forces, but PBEsol's optical part and Born charges on that structure. For fields of 1 MV/cm, the atoms are relaxed at fixed strain under the field's forces on their zero-field Born charges, with the symmetry that the field leaves. Gaps are on a finer mesh through Γ. A hybrid's is for the r²SCAN+rVV10 structure, as PBEsol's gap there plus the hybrid's change from it on a coarse mesh. The dielectric-dependent hybrid is PBE0 with its share of exact exchange set to 1 over PBEsol's mean optical permittivity there.", "definitions": "Permittivities are relative and at fixed strain, for one domain with classical ions at 0 K, and have no part from moving walls, hopping defects or carriers. a, b and c are the conventional axes of the ideal rutile structure, as this cell deforms them. Where it shears them, values along a, b and c are along the three perpendicular directions that lie nearest to them. A mean is a third of the trace. A numerical range is for every force constant being 0.1 eV/Å² stiffer or softer, and a permittivity is given as over a value where a direction that carries a dipole is too flat to resolve. The permittivity between two fields is the change in electric displacement over the change in field, each applied to the relaxed cell. An axis's soft mode is the lowest transverse vibration that gives at least a tenth of the ions' permittivity along it, or else the one that gives most. Where several give about a tenth, a slight change in the forces can change which that is. A negative frequency is an imaginary one. A polar distortion is one that allows a polarisation which the ions on their ideal sites wouldn't, and may be only a dopant's off-centring. Shifts are from the nearest ideal sites, less the anions' mean shift. Their polarisation has no part from the electrons, and includes that of the atoms that move around a dopant or vacancy, which isn't ferroelectricity. Space groups hold within 0.012 Å, and coordinations are Hoppe's effective ones. A cell's framework is the bonds of the cations on Ti's sites, up to 1.3 times each one's mean length. The cell counts as its phase while it keeps most of the ideal framework's bonds, gains few others, and keeps roughly its shape, so it may be tilted, distorted, or rebuilt around a dopant.", "known_errors": ["Against measurements, where the first method is judged by marks that were set beforehand. In these checks alone, a cell with any polar distortion counts as having a 1/ε of 0, since none of the measured crystals is ferroelectric.", "1/ε of rutile, anatase, SnO₂ and GeO₂ at room temperature, in r²SCAN+rVV10, PBEsol and the LDA: 7 values are off by a mean 27%, 31% and 21%, or with signs −23%, −31% and −19% (mark 20%). That misses.", "1/ε of rutile, titanates and BaZrO₃ under 50 K, in r²SCAN+rVV10, PBEsol and the LDA: 6 values are off by a mean 32%, 49% and 31%, or with signs −27%, −49% and −2.7% (mark 20%). That misses.", "1/ε between undoped oxides or their axes, in r²SCAN+rVV10, PBEsol and the LDA: 20 changes are off by 23%, 24% and 26% of their mean size (mark 50%); the sign is right in 20, 20 and 20 of 20 (mark 80%). That passes. Scored again afterwards, with each polar cell's own permittivity: 20 changes are off by 24%, 26% and 26% of their mean size; the sign is right in 20, 19 and 20 of 20.", "SrTiO₃'s permittivity between ±1 MV/cm at room temperature, from a fit that is probably extrapolated, and which of two directions in rutile a field lowers more, in r²SCAN+rVV10, PBEsol and the LDA: 1 value is off by 39%, 54% and 17%, or with signs 39%, 54% and 17% (mark 30%); the sign is right in 1, 1 and 1 of 1 (mark 100%). That misses.", "Undoped oxides' soft modes at room temperature, in r²SCAN+rVV10, PBEsol and the LDA: 11 values are off by a mean 17%, 27% and 15%, or with signs −14%, −27% and −9% (mark 15%). That misses.", "Undoped oxides' lattice constants at room temperature, in r²SCAN+rVV10, PBEsol and the LDA: 12 values are off by a mean 0.2%, 0.3% and 1.2%, or with signs −0.2%, −0.3% and −1.2% (mark 0.5%). That passes.", "Undoped oxides' optical permittivity, which for the first method is PBEsol's on its structure, in r²SCAN+rVV10, PBEsol and the LDA: 7 values are off by a mean 15%, 16% and 15%, or with signs 15%, 16% and 15% (mark 10%). That misses.", "Undoped oxides' gaps, mostly optical ones, in HSE06, the dielectric-dependent hybrid, r²SCAN+rVV10, PBEsol and the LDA: 18 values are off by a mean 8%, 6%, 29%, 42% and 40%, or with signs −2.6%, 3.0%, −29%, −42% and −40% (mark 10%); 11 changes are off by 38%, 20%, 38%, 48% and 43% of their mean size (mark 50%); the sign is right in 10, 11, 10, 9 and 10 of 11 (mark 80%). That passes.", "No superlattice has a check against measurements.", "Undoped rutile TiO₂ is much too soft here. Its permittivity in r²SCAN+rVV10 is about 270 along a and 440 along c, against a measured 90 and 167 at room temperature, and 115 and 251 at 4 K (Samara and Peercy). So it probably turns polar too readily with strain or dopants. In PBEsol even the stress-free crystal distorts, by its vibration at (½, ½, ¼), which the real one doesn't.", "A ferroelectric cell's permittivity is that of one frozen domain. So a dopant or strain that makes it more polar can lower it here, and yet raise it at room temperature, by bringing the Curie point nearer. No such permittivity has a check against measurements.", "A finer k-mesh moved a soft mode's force constant by up to 0.1 eV/Å² in rutile, anatase and SrTiO₃, which is about 3% of a permittivity of 100, and 30% of one of 1,000. Equivalent axes can differ by as much. Four cases were repeated whole on finer meshes, which moved their gaps by under 1%.", "In the first 63 repeats in Quantum ESPRESSO, with other potentials, PBEsol's 1/ε differed by a median 3%. Soft crystals differed more: KTaO₃'s permittivity was about 330 here and 2,500 there, and BaO's 109 and 75.", "The learned potential slightly favours polar forms. Of the first 135 cells that were searched again from another seed, two ended lower, by 1 and 4 meV per formula unit. "], "static_permittivity_normal_to_the_layers": {"r²SCAN+rVV10": 15.1, "PBEsol": 16.2, "LDA": 15.6}, "static_permittivity_along_a_b_c": {"r²SCAN+rVV10": [15.1, 16.8, 20.2], "PBEsol": [16.2, 18.0, 17.8], "LDA": [15.6, 17.4, 21.0]}, "mean_static_permittivity": {"r²SCAN+rVV10": 17.4, "PBEsol": 17.3, "LDA": 18.0}, "principal_static_permittivities": {"r²SCAN+rVV10": [14.4, 17.4, 20.2], "PBEsol": [15.6, 17.8, 18.6], "LDA": [15.0, 18.0, 21.0]}, "optical_permittivity_along_a_b_c": {"PBEsol on the r²SCAN+rVV10 structure": [4.83, 4.84, 5.34], "PBEsol": [4.85, 4.86, 5.31], "LDA": [4.75, 4.79, 5.3]}, "normal to the layers": {"static_permittivity's_numerical_range": {"r²SCAN+rVV10": [15.0, 15.2], "PBEsol": [16.0, 16.3], "LDA": [15.4, 15.7]}, "permittivity_between_fields_of_±1_MV_per_cm": {"r²SCAN+rVV10": 15.1, "PBEsol": 16.2, "LDA": 15.6}, "polarisation_gained_in_each_field_uC_per_cm2": {"r²SCAN+rVV10": [1.25, 1.25], "PBEsol": [1.34, 1.34], "LDA": [1.29, 1.29]}, "energy_stored_in_each_field_J_per_cm3": {"r²SCAN+rVV10": [0.62, 0.62], "PBEsol": [0.67, 0.67], "LDA": [0.65, 0.65]}}, "soft_mode_along_a_b_c_per_cm": {"r²SCAN+rVV10": [251, 241, 120], "PBEsol": [233, 224, 140], "LDA": [239, 231, 113]}, "its_share_of_the_ions'_permittivity": {"r²SCAN+rVV10": [0.63, 0.42, 0.11], "PBEsol": [0.58, 0.41, 0.12], "LDA": [0.65, 0.39, 0.11]}, "the_cell's_lowest_and_highest_optical_vibration_per_cm": {"PBEsol": [100, 764]}, "gap_eV": {"r²SCAN+rVV10": 2.35, "PBEsol": 1.66, "LDA": 1.82, "HSE06": 3.51, "dielectric-dependent hybrid": 3.74}, "dielectric-dependent_hybrid's_share_of_exact_exchange": 0.2, "space_group": {"r²SCAN+rVV10": "P2, with a polar distortion", "PBEsol": "P2, with a polar distortion", "LDA": "P2, with a polar distortion"}, "a_b_c_A": {"r²SCAN+rVV10": [4.713, 4.712, 3.146], "PBEsol": [4.733, 4.732, 3.152], "LDA": [4.689, 4.689, 3.129]}, "angles_deg": {"r²SCAN+rVV10": [90.0, 90.0, 90.4], "PBEsol": [90.0, 90.0, 90.4], "LDA": [90.0, 90.0, 90.3]}, "volume_per_formula_unit_A3": {"r²SCAN+rVV10": 34.93, "PBEsol": 35.3, "LDA": 34.4}, "mean_polar_shift_of_Ti_along_a_b_c_A": {"r²SCAN+rVV10": [0.0, 0.0, 0.178], "PBEsol": [0.0, 0.0, 0.202], "LDA": [0.0, 0.0, 0.172]}, "polarisation_of_the_ions'_shifts_by_formal_charges_uC_per_cm2": {"r²SCAN+rVV10": 8.3, "PBEsol": 9.4, "LDA": 8.1}, "what_explains_them_in_r²SCAN+rVV10": {"by_element": {"Ti": {"mean_bond_A": 1.948, "shortest_bond_A": 1.87, "coordination": 5.3, "largest_shift_A": 0.18, "mean_PBEsol_born_charge_along_a_b_c_e": [4.42, 5.05, 6.37]}, "Sn": {"mean_bond_A": 2.055, "shortest_bond_A": 2.048, "coordination": 6.0, "largest_shift_A": 0.05, "mean_PBEsol_born_charge_along_a_b_c_e": [4.53, 4.41, 4.47]}, "O": {"largest_shift_A": 0.08, "mean_PBEsol_born_charge_along_a_b_c_e": [-2.25, -2.28, -2.47]}}, "framework's_bonds": {"ideal": 48, "lost": 0, "new": 0}, "valence_edge": {"over_the_mean_potential_at_the_oxygen_cores_eV": 122.57, "elements'_shares": {"O": 1.0}}, "conduction_edge": {"over_the_mean_potential_at_the_oxygen_cores_eV": 124.93, "elements'_shares": {"Sn": 0.35, "Ti": 0.34, "O": 0.31}}}, "changes": {"from": "rutile TiO₂, stress-free", "1000 over the mean static permittivity": {"r²SCAN+rVV10": 54.5, "PBEsol": 55.6, "LDA": 51.4, "methods_agree_on_the_sign": "yes"}, "the gap, in eV": {"r²SCAN+rVV10": 0.14, "PBEsol": -0.21, "LDA": -0.02, "HSE06": 0.11, "dielectric-dependent hybrid": 0.74, "methods_agree_on_the_sign": "no"}}, "r²SCAN+rVV10_structure": {"cell_A": [[-0.015, 4.712, 0.0], [0.0, 0.0, 6.291], [9.427, -0.029, 0.0]], "fractional_positions": {"Ti": "0.0000 0.0259 0.0000; 0.0000 0.5259 0.0000", "Sn": "0.4973 0.2479 0.2443; 0.4973 0.7479 0.2443; 0.0000 0.9975 0.5000; 0.5027 0.2479 0.7557; 0.0000 0.4975 0.5000; 0.5027 0.7479 0.7557", "O": "0.2949 0.9978 0.1456; 0.6916 0.9976 0.3448; 0.8114 0.2475 0.0922; 0.1933 0.2476 0.4000; 0.2949 0.4978 0.1456; 0.6916 0.4976 0.3448; 0.8114 0.7475 0.0922; 0.1933 0.7476 0.4000; 0.3084 0.9976 0.6552; 0.7051 0.9978 0.8544; 0.8067 0.2476 0.6000; 0.1886 0.2475 0.9078; 0.3084 0.4976 0.6552; 0.7051 0.4978 0.8544; 0.8067 0.7476 0.6000; 0.1886 0.7475 0.9078"}}, "run_times": ["a search with the learned potential PET-MAD, 3 runs (24 atoms): 56 to 167 s each on 16 vCPUs (AMD EPYC, Intel Xeon).", "PBEsol relaxation in VASP, 9 runs (24 atoms): 154 to 585 s each on 16 vCPUs (AMD EPYC, Intel Xeon).", "PBEsol forces on displaced atoms in VASP, 12 runs (24 atoms): 512 to 1,338 s each on 16 vCPUs (AMD EPYC, Intel Xeon).", "r²SCAN+rVV10 relaxation in VASP, 4 runs (24 atoms): 811 to 1,492 s each on 16 vCPUs (AMD EPYC).", "PBEsol permittivity and Born charges by perturbation theory in VASP, 4 runs (24 atoms): 1,226 to 1,716 s each on 16 vCPUs (AMD EPYC).", "r²SCAN+rVV10 forces on displaced atoms in VASP, 8 runs (24 atoms): 565 to 862 s each on 16 vCPUs (AMD EPYC, Intel Xeon).", "r²SCAN+rVV10 relaxation under constant forces in VASP (24 atoms): 733 s on 16 vCPUs (Intel Xeon).", "r²SCAN+rVV10 levels on a fine mesh in VASP (24 atoms): 625 s on 16 vCPUs (AMD EPYC).", "PBEsol relaxation under constant forces in VASP (24 atoms): 198 s on 16 vCPUs (Intel Xeon).", "PBEsol levels on a fine mesh in VASP, 4 runs (24 atoms): 229 to 420 s each on 16 vCPUs (AMD EPYC, Intel Xeon).", "LDA relaxation in VASP, 3 runs (24 atoms): 216 to 877 s each on 16 vCPUs (AMD EPYC, Intel Xeon).", "LDA forces on displaced atoms in VASP, 4 runs (24 atoms): 220 to 674 s each on 16 vCPUs (AMD EPYC, Intel Xeon).", "LDA permittivity and Born charges by perturbation theory in VASP (24 atoms): 1,235 s on 16 vCPUs (AMD EPYC).", "LDA relaxation under constant forces in VASP (24 atoms): 161 s on 16 vCPUs (Intel Xeon).", "LDA levels on a fine mesh in VASP (24 atoms): 295 s on 16 vCPUs (AMD EPYC).", "HSE06 single point in VASP, 3 runs (24 atoms): 589 to 667 s each on 32 vCPUs (AMD EPYC, Intel Xeon).", "dielectric-dependent hybrid single point in VASP (24 atoms): 757 s on 32 vCPUs (Intel Xeon)."]}